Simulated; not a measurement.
{"formula": "MnFe4Pd15", "space_group": "P4/mmm", "property": "magnetic ground state among collinear orders", "method": {"name": "r²SCAN", "program": "dft", "known_error": "On metals of V to Ni other than oxides and halides in our tests, it told rightly whether a magnet has a net moment or is an antiferromagnet in 82 of 96, made strong magnets' net moments 14% too large on average, and gave moments to 13 of 22 that have no magnetic order. Its competing phases and elements may have used any of our builds. Put on one zero, their energies agreed within 0.13 meV per atom in nine of ten, but about one magnetic run in fifty ended in another state."}, "notes": ["The moments are spins alone, and a site's is that within a sphere whose radius is about 0.4 of its atom's shortest bond.", "A label such as Fe1 counts that element's sites, in the structure's order.", "Moments that are too large can reverse the polarisation's sign, as they do in iron.", "r²SCAN puts the magnetic metals Cr, Fe and Co too low in energy beside many of their compounds, so one that has been made can seem unstable, most of all where that element is among its competing phases.", "In our tests r²SCAN made most magnetic metals' net moments too large, a few by over half. A weak moment can be several times too large, and even a large one may not be real."], "caution": "Some of these results are doubtful; see the notes after them.", "values": {"magnetic_order": "ferromagnetic", "kind_of_order_is_decided_in_this_method": true, "net_moment_μB_per_formula_unit": 22.55, "magnetisation_T": 0.91, "site_moments_μB": {"Mn": 4.14, "Fe1": 3.55, "Fe2": 3.56, "Pd1": 0.26, "Pd2": 0.35, "Pd3": 0.34, "Pd4": 0.35, "Pd5": 0.31, "Pd6": 0.35}, "spin_polarisation_at_fermi_level_percent": -48, "list_of_orders": [{"order": "parallel spins", "energy_meV_per_magnetic_atom": 0}, {"order": "spins opposed in 1/5 of the Fe2–Fe2 pairs at 3.87 Å, none of the Fe1–Mn pairs at 3.87 Å and none of the Fe1–Fe2 pairs at 3.88 Å", "energy_meV_per_magnetic_atom": 36}, {"order": "Fe opposed to Mn (spins opposed in none of the Fe2–Fe2 pairs at 3.87 Å, all of the Fe1–Mn pairs at 3.87 Å and none of the Fe1–Fe2 pairs at 3.88 Å)", "energy_meV_per_magnetic_atom": 39}, {"order": "spins opposed in all of the Fe2–Fe2 pairs at 3.87 Å, none of the Fe1–Mn pairs at 3.87 Å and none of the Fe1–Fe2 pairs at 3.88 Å", "energy_meV_per_magnetic_atom": 127}]}, "structure": {"cell": {"a": 3.866, "c": 19.352}, "sites": [["Mn", "1a", 0, 0, 0], ["Fe", "2g", 0, 0, 0.1998], ["Fe", "2g", 0, 0, 0.4002], ["Pd", "1c", 0.5, 0.5, 0], ["Pd", "2e", 0, 0.5, 0.5], ["Pd", "2h", 0.5, 0.5, 0.2019], ["Pd", "2h", 0.5, 0.5, 0.4006], ["Pd", "4i", 0, 0.5, 0.1028], ["Pd", "4i", 0, 0.5, 0.3012]], "relaxed_in": "r²SCAN", "starting_structure": "a calculated one from the Alexandria database"}, "ground_state": {"method": "r²SCAN", "program": "dft", "energy_above_hull_meV_per_atom": 1}, "notes_on_the_results": {"notes": ["By their coarse meshes of k-points, the list's energies can be several meV off.", "The polarisation is averaged over about 0.1 eV, and is negative since it favours the minority spin.", "This is the lowest state found from 26 collinear starts. The list's distances and energies, per Mn or Fe atom, are from rougher runs with fewer k-points, on the structure relaxed from parallel spins. With the two compared states relaxed and with the full k-points, the best other state lies 33 meV per Mn or Fe atom higher. The list leaves out further states, from +62 up."]}}